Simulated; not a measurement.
{"formula": "YbGeF7", "space_group": "P2_1", "property": "orbital make-up of the electronic states", "method": {"name": "r²SCAN, with Löwdin's projections of the states", "program": "our DFT code", "known_error": "In our tests on 61 crystals, our DFT code and VASP agreed within 0.05 eV on a centre and 1 point on a share nine times in ten, but another choice of orbitals often changes a share by 10 to 60% of itself, and typically moves a centre by 0.1 eV, or by 0.3 for an early metal's d and 0.7 for a metal's p."}, "notes": ["Our DFT code projects the states on free atoms' orbitals, made orthogonal by Löwdin's method, and our own script averages over energy, so counts and shares are approximate.", "A shell's centre is the mean energy of the middle 80% of its filled states, over all its element's atoms, and its marks are the means around their 10% and 90% points. Its count includes its share of the bonds, so a formally empty shell has one too.", "What a shell has below the lowest energy that is counted, as in the 2s bands of N, O and F, is left out, so its count can be short.", "Energies are from the valence-band top, and states are counted down to −12 eV, or −17 for Ge 4s. A shell may have gaps between its marks, so its centre is a mean and needn't be a level. Weight in a distant band can pull a mark far out, and the centre too.", "The shares of the highest filled and the lowest empty state are means over any states that are degenerate with them. Those within 0.3 eV can differ, since a flatter band nearby can outweigh that state.", "The rest of the states lies in shells that aren't named, such as most elements' outer s, or in no orbital, as between the atoms. Most metals' empty p shells aren't projected on, so their neighbours' counts and shares take in part of that weight.", "The d shell of Yb is wide enough to take in part of the neighbours' states, so its weight in the filled states can be too high.", "These states are calculated without spin–orbit coupling, which would split Yb 4f.", "The remaining notes are on the crystal's structure and ground state.", "r²SCAN binds trivalent Yb too weakly, by about 0.6 eV for each Yb atom beyond its usual error, and divalent YbCl₂ by 0.4, in our tests against measurement. It also puts Yb's filled 4f levels too high, which narrows the gap of a compound of divalent Yb or closes it.", "Beside the open 4f shell of trivalent Ce, Eu or Yb, the gap in r²SCAN usually opens at the 4f levels, and was 4 to 8 times too narrow in our tests on five oxides.", "With spin–orbit coupling a gap in r²SCAN is usually too narrow, so it needn't be nearer the real one than the gap without.", "r²SCAN can choose the wrong magnetic order, or give one to a crystal that really has none."], "caution": "The crystal's structure or ground state is in some doubt; see the notes after the results.", "structure": {"cell": {"a": 5.736, "b": 5.36, "c": 7.819, "beta": 103.17}, "sites": [["Yb", "2a", 0.1565, 0, 0.1907], ["Ge", "2a", 0.3138, 0.0153, 0.7239], ["F", "2a", 0.0984, 0.768, 0.7077], ["F", "2a", 0.0723, 0.6735, 0.0274], ["F", "2a", 0.0789, 0.2472, 0.6948], ["F", "2a", 0.2783, 0.0071, 0.4904], ["F", "2a", 0.3604, 0.0301, 0.9574], ["F", "2a", 0.4371, 0.3002, 0.2537], ["F", "2a", 0.48, 0.7698, 0.2701]], "relaxed_in": "r²SCAN", "starting_structure": "a guess, made by putting other elements into another crystal's structure, and relaxing or resizing it with learned potentials"}, "values": {"filled_shells": {"Yb 5d": {"electrons_per_atom": 0.9, "centre_eV": -3.66, "lower_mark_eV": -5.4, "upper_mark_eV": -2.3}, "Yb 4f": {"electrons_per_atom": 13.0, "centre_eV": -1.07, "lower_mark_eV": -2.3, "upper_mark_eV": -0.1}, "Ge 4s": {"electrons_per_atom": 0.5, "centre_eV": -8.15, "lower_mark_eV": -8.3, "upper_mark_eV": -8.0}, "Ge 4p": {"electrons_per_atom": 0.7, "centre_eV": -5.39, "lower_mark_eV": -5.8, "upper_mark_eV": -3.9}, "F 2p": {"electrons_per_atom": 5.6, "centre_eV": -2.96, "lower_mark_eV": -5.5, "upper_mark_eV": -1.5}}, "shares_within_0.3_eV_of_the_valence_band_top_percent": {"Yb 4f": 95, "F 2p": 4}, "shares_within_0.3_eV_of_the_conduction_band_bottom_percent": {"Yb 4f": 96, "F 2p": 3}, "shares_of_the_highest_filled_state_percent": {"Yb 4f": 92, "F 2p": 7, "the rest": 1}, "shares_of_the_lowest_empty_state_percent": {"Yb 4f": 98, "F 2p": 2}, "other_spins_edge_below_the_valence_band_top_eV": 0.94, "other_spins_edge_above_the_conduction_band_bottom_eV": 4.61, "top_and_bottom_have_opposite_spins": false}, "ground_state": {"method": "r²SCAN", "program": "our DFT code", "energy_above_hull_meV_per_atom": 0, "magnetic_order": "ferromagnetic", "kind_of_order_is_decided_in_this_method": false}, "notes_on_the_results": {"notes": ["The remaining notes are on the crystal's structure and ground state.", "The magnetic order is undecided, since the lowest states are too close to rank with confidence."]}, "run_times": {"this_property": ["Our DFT code, r²SCAN single point with density of states (18 atoms, 100 k-points, 880-point k-mesh for the density of states, spin-polarised): 8.9 min on 16 vCPUs (Intel Xeon)."]}}